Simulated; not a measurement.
{"fragment": "F", "formula": "F", "covered_by": "F*, 14 in the cell, or 12.8 a nm²", "face": "Ir(211)", "about": "Part of a network of reactions for the thermal atomic layer deposition of Ir on itself. The slab was cut from the crystal at rev-vdW-DF2's lattice (a = 3.859 Å), and is 8.5 Å thick, with its lowest 50% of atoms held. It has (111) terraces three atoms wide, between (100) steps. In rev-vdW-DF2's tests of this slab with Cl, CO and an adatom, a finer k-mesh than the energies' moved an energy of adsorption by up to 0.008 eV (0.4%), a wider cell (where the site was the same) by 0.009 eV (0.5%), and more held layers by 0.02 eV (1.2%), where the percentages are of those energies' mean size.", "method": "Plane-wave PAW DFT in our DFT code. rev-vdW-DF2 made the structures and vibrations, from starts that learned potentials proposed, and r²SCAN+rVV10, optB88-vdW and RPBE are single points on those structures. optB88-vdW is close kin to rev-vdW-DF2, so their agreement shows little. RPBE has no dispersion, so it binds large fragments too weakly, to the slab and to each other. A star marks what is adsorbed. Energies are electronic, with no zero-point energy unless they say so. PET-MAD ran with D3 dispersion. The slab is Ir72, with its lowest 36 atoms held, in a cell of 1.09 nm² by 22.5 Å, with a dipole correction. Its k-mesh is 2×2 shifted for structures and 3×3 shifted for energies, which are extrapolated from a Gaussian smearing of 0.2 eV. Each energy had a search for lower electronic states. rev-vdW-DF2's also tested for a magnet, and the other methods have spin only where it found one. In a bond or a structure the slab's atoms are marked (s) and the layer's (l), and z is from the slab's highest atom under the layer alone. Atoms count as bonded within 1.22 times the sum of their covalent radii plus 0.1 Å, and hollows of different stacking aren't told apart. Wavenumbers are with the slab held still, so by the reduced mass the stretch of a bond to one of its atoms is too low, by up to about half where that atom is much the lighter. The layer is held still too, so the stretch of a heavy atom's bond to one of its light atoms can be several times too low. The layer's copies are spectators, and whatever the equation names is added to them. Every structure has that same count, which stay whole on the slab but are arranged anew, and its energy is taken against the layer alone, as its own search arranged it, which needn't be the lowest way. What is added can squeeze the spectators into the rest of a small cell, which can cost more than on a wide face at this coverage. Only a metal atom that is added, bare or in a complex, may bond to spectators, and not if one of its ligands is their like. Any other bond to one counts as another species, and so as another step. Whether such a layer would form, or last at a process's temperature, isn't tested here.", "the_layer_alone_in_rev-vdW-DF2": {"copies_by_their_bonds": {"F to 2 Ir": 8, "F to 1 Ir": 6}}, "known_errors": ["Against 9 binding energies of H, O and small molecules on Ru, Rh and Ir, derived from measurements, the mean absolute error was 0.33 eV (29% of the mean size) in rev-vdW-DF2, 0.49 (43%) in r²SCAN+rVV10, 0.33 (29%) in optB88-vdW and 0.29 (25%) in RPBE. In rev-vdW-DF2, all of them were too strong. RPBE's error is mostly that of NH₃ and two alkanes, which it binds too weakly or not at all. In rev-vdW-DF2, 7 differences between them of over 0.2 eV (0.61 on average) were 25% off, and 100% had the right sign. So rev-vdW-DF2 missed our pass mark (0.2 eV and 25%, with differences under 50% off and 85% right in sign). Trends between faces are barely tested. No measured case had a halogen, a precursor or a large ligand, or was on Mo or a compound.", "That check is of clean faces. Among spectators only two values were checked, water's binding among O on Ru and CO's barrier to burning among O on Rh (with 0.44 of a layer, against the measured 0.5), and the mean absolute error was 0.18 eV (20% of the mean size) in rev-vdW-DF2, 0.33 (37%) in r²SCAN+rVV10, 0.18 (21%) in optB88-vdW and 0.27 (30%) in RPBE. These are too few for a pass.", "A lower arrangement may exist. A fragment that is no step's reactant has seldom had such a start.", "Of 161 random states and tops on covered faces, a search twice as long from another seed found one lower by over 0.1 eV for 29 (18%), by 1.12 eV at most, and only a higher one for 25. It found one for 1 of the 2 that had none.", "In 14 random cases with no spin in the narrower cells, VASP's r²SCAN+rVV10 gave the saddles' heights over their two ends within 0.008 eV of this program's on average (1.0% of their mean size), and 0.04 eV at worst."], "search": "The learned potential PET-MAD relaxed 68 starts, and then 32 changes to the lowest. Another learned potential relaxed the lowest again. DFT relaxed 7 of the proposed structures. The given state is from one that was taken from the path of a step.", "reaction": "F(g) → F*", "its_energy_eV": {"covered": {"rev-vdW-DF2": -3.45, "r²SCAN+rVV10": -2.82, "optB88-vdW": -3.36, "RPBE": -3.15, "range": "0.63 eV, 20% of their mean size (0.63 eV without RPBE)", "signs": "agree"}, "clean": {"rev-vdW-DF2": -4.25, "r²SCAN+rVV10": -4.19, "optB88-vdW": -4.22, "RPBE": -3.79}}, "rise_from_the_clean_face_eV": {"rev-vdW-DF2": 0.81, "r²SCAN+rVV10": 1.37, "optB88-vdW": 0.85, "RPBE": 0.64, "range": "0.73 eV, 80% of their mean size (0.56 eV without RPBE)", "signs": "agree"}, "in_rev-vdW-DF2": {"bonded": "F to 1 Ir", "bonded_on_the_clean_face": "F to 2 Ir", "bonds_to_the_slab_Å": {"F1–Ir(s)": [1.91]}, "bader_charge_e": -0.46, "work_function_eV": {"the_layer_alone": 7.7, "with_it": 8.4}, "wavenumbers_cm-1": "155 224 561", "to_the_nearest_spectators_Å": ["F1–F(l) 2.52", "F1–F(l) 2.73", "F1–F(l) 2.73"], "structure_Å": "F1 0.00 0.00 1.01; Ir(s) 0.32 0.43 -0.82; F(l) -0.19 -2.47 0.55; F(l) 0.39 2.59 1.78; F(l) -2.24 1.55 0.97"}, "run_times": ["a search for a fragment's layers with the learned potential PET-MAD (98 atoms): 3,313 s on 16 vCPUs (AMD EPYC).", "anneals by molecular dynamics, and relaxations with a learned potential, and not DFT (86 atoms): 99 s on one shared H100.", "relaxations with a learned potential, and not DFT, 2 runs (86 to 87 atoms): 1 to 2 s each on one shared H100.", "rev-vdW-DF2 relaxation of a slab in our DFT code, 12 runs (86 to 87 atoms): 66 to 290 s each on 16 vCPUs (AMD EPYC, Intel Xeon).", "rev-vdW-DF2 single point on a slab in our DFT code, with a search for lower electronic states, 4 runs (86 to 87 atoms): 24 to 608 s each on 16 vCPUs (AMD EPYC, Intel Xeon).", "a search for a fragment's poses with the learned potential PET-MAD (73 atoms): 86 s on 16 vCPUs (Intel Xeon).", "a search for a fragment's poses among spectators with the learned potential PET-MAD (87 atoms): 274 s on 16 vCPUs (AMD EPYC).", "r²SCAN+rVV10 single point on a slab in our DFT code, with a search for lower electronic states, 2 runs (86 to 87 atoms): 180 to 496 s each on 16 vCPUs (AMD EPYC, Intel Xeon).", "optB88-vdW single point on a slab in our DFT code, with a search for lower electronic states, 2 runs (86 to 87 atoms): 55 to 100 s each on 16 vCPUs (AMD EPYC, Intel Xeon).", "RPBE single point on a slab in our DFT code, with a search for lower electronic states, 2 runs (86 to 87 atoms): 53 to 57 s each on 16 vCPUs (AMD EPYC, Intel Xeon).", "rev-vdW-DF2 force constants of an adsorbate by finite differences in our DFT code (87 atoms): 175 s on 16 vCPUs (AMD EPYC)."]}